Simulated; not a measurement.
{"material": "amorphous SiO₂/largely crystalline HfO₂ with an oxide layer of 50% Al and 50% Ba", "family": "dipole layers between amorphous silica and largely crystalline hafnia", "design": {"dopant": "Ba", "codopant": "Al", "share": 50}, "added_cations_1e14_per_cm2": {"Al": 3.63, "Ba": 3.63}, "method": "Learned potentials made this structure. NEP89 quenched the two films, and PET-MAD relaxed them, and then, with every mass set to 25 u, melted the middle of the stack at 5000 K, held it at 3200 K for 4.5 ps, cooled it to 1400 K in 9 ps and then to 100 K, and relaxed it. r²SCAN at 500 eV (PAW, Γ point, dipole correction) then relaxed it for up to 12 steps, towards 0.12 eV/Å. Atoms tagged 0 stayed where the potentials put them, and those tagged 2 moved as one body. The undoped stacks' and crystalline oxides' values were calculated beforehand in the DFT code, with the same PAW files. A threshold shift is the vacuum step of a blank, which is the same stack with a layer of HfO₂, less this stack's.", "check_against_measurements": "This method missed its check: for six elements, differences between mean shifts were 0.32 V off, where 0.25 was allowed and predicting no change gives 0.44. That supports a large change's direction, and not its size. The other quantities are unchecked. Measured with Al alone, in other stacks: +40 mV for each 10¹⁴/cm² (Suarez-Segovia et al., IEEE Electron Device Letters), and +0.12 V for 0.56 nm of its oxide (Zheng et al., IEEE Transactions on Electron Devices, 2022). No measured shift was compared for Ba.", "limits": "There is no silicon channel, gate metal or fixed charge, and the layer was put at the interface by hand. The potentials have no explicit long-range electrostatics. PET-MAD's energies favour large dipoles more than r²SCAN's do, so it probably exaggerates differences between layers. The slab's free faces can set its gap. The melt's height is fixed by an assumed volume for each oxide, which the added thickness mostly repeats.", "note": "This is one small glass. Its step scatters from glass to glass by 0.6 to 1.2 V, depending on the layer, so only the mean of many is a prediction. A state's shares are as the DFT code divides it among the atoms, and another division would give other shares.", "zero_of_the_shifts": "The blank only adds HfO₂ to HfO₂, which should shift nothing, yet its vacuum step lies 0.26 ± 0.05 V from that of the stack with no layer, for an unknown cause. So the zero of these shifts is unsure by about that much, and those from the blank were mostly more negative than the measured ones.", "threshold_shift_of_all_cells_V": {"mean": -0.695, "standard_error": 0.081, "cells": 128, "mean_from_the_stack_with_no_layer": -0.43}, "r2SCAN": {"vacuum_step_hafnia_less_silica_eV": 0.057, "slab_gap_eV": 3.809, "highest_filled_state_shares": {"Si": 0.0, "O": 0.95, "Hf": 0.05, "Ba": 0.0, "Al": 0.0}, "lowest_empty_state_shares": {"Si": 0.09, "O": 0.65, "Hf": 0.06, "Ba": 0.17, "Al": 0.02}, "threshold_shift_V": -2.149, "largest_force_left_eV_per_angstrom": 0.093, "dopants": {"Al": {"effective_coordination_number": 3.92, "oxygen_bond_angstrom": 1.764, "share_of_its_oxygens_on_Si": 0.33, "share_of_its_oxygens_on_Hf": 0.67}, "Ba": {"effective_coordination_number": 4.67, "oxygen_bond_angstrom": 2.626, "share_of_its_oxygens_on_Si": 0.33, "share_of_its_oxygens_on_Hf": 0.71}}, "Si_O_Si_bridges": 43, "oxygens_on_one_Si": 10, "O_O_bonds": 0}, "structure_from_the_learned_potentials": {"cell_angstrom": [10.5, 10.5, 29.0], "elements": "Si O Si Si Si O O O O Si O O Si O O O O O Si O O Si O O Si Si O Si O Si O O O O Si O O Si O Si O O O Si Si O Si Si Si O Si O O O Si O O O O O O O O Si O O O O O Si O O O Hf Hf Hf Hf Hf Hf O Hf O Hf O O O O O Hf Hf O O O O Hf O O O Hf O O O O O Hf O O O O Hf Hf Hf Hf O O O O O O O O Hf O Hf O O O Hf O O O O Hf O O O O Hf O Hf O O Hf O Ba O O Al O Ba Al O Al O O O Al Ba O O O Ba", "tags": "111101100011101111100011001001100010010001111001001111000110010000110111121221211111212122211222211112121211212212112211112112211122112222221222111111111111111111", "positions_angstrom": [[7.412, 1.135, 10.857], [7.441, 2.046, 12.195], [7.522, 8.576, 11.26], [2.302, 7.333, 9.39], [8.864, 7.868, 6.283], [8.602, 1.111, 9.729], [1.561, 6.183, 10.263], [5.533, 2.681, 6.621], [7.373, 4.471, 5.981], [2.384, 2.802, 8.836], [0.382, 6.97, 15.486], [9.232, 3.671, 10.249], [4.705, 5.878, 11.52], [10.433, 10.126, 8.512], [4.599, 9.919, 10.279], [6.021, 1.532, 10.13], [8.939, 8.172, 10.477], [3.372, 1.768, 9.662], [8.009, 7.391, 9.308], [9.747, 3.645, 5.332], [7.304, 3.575, 8.425], [9.928, 2.061, 5.712], [6.634, 7.977, 10.006], [0.723, 4.755, 14.478], [4.35, 5.27, 8.741], [6.373, 3.944, 7.131], [2.39, 8.611, 10.387], [0.784, 9.171, 7.499], [3.167, 4.187, 8.621], [1.727, 5.565, 11.741], [0.174, 1.704, 11.607], [6.188, 0.344, 5.602], [8.029, 0.079, 7.447], [1.421, 7.861, 8.185], [0.123, 3.098, 10.909], [2.064, 2.247, 7.373], [4.922, 0.519, 7.954], [7.232, 6.257, 13.26], [10.311, 8.581, 6.362], [8.949, 4.845, 6.113], [3.718, 6.763, 8.82], [0.838, 8.969, 17.46], [0.688, 4.34, 11.885], [8.576, 4.42, 8.997], [4.703, 0.832, 9.512], [1.906, 10.106, 6.816], [2.13, 1.106, 6.24], [7.842, 2.17, 13.8], [5.07, 1.144, 6.454], [5.334, 5.141, 7.472], [3.719, 8.99, 11.249], [4.413, 7.496, 11.549], [3.347, 9.696, 12.611], [8.049, 5.826, 9.578], [7.746, 10.481, 5.842], [3.649, 1.097, 5.656], [9.071, 6.394, 5.608], [5.146, 5.162, 10.146], [5.88, 5.604, 12.572], [9.815, 1.931, 7.341], [0.899, 1.515, 5.241], [9.343, 2.728, 13.817], [9.45, 4.824, 7.67], [9.256, 0.728, 8.28], [8.181, 7.773, 7.768], [7.981, 8.925, 5.402], [3.301, 5.142, 12.0], [7.717, 0.757, 14.61], [8.751, 1.072, 5.124], [1.42, 6.248, 14.484], [7.385, 10.136, 11.524], [1.059, 3.129, 9.596], [2.843, 9.677, 15.524], [7.022, 9.213, 23.446], [5.302, 7.586, 18.394], [8.772, 6.629, 22.348], [5.269, 1.378, 22.345], [3.676, 4.88, 19.766], [5.27, 6.627, 22.349], [6.713, 5.98, 17.817], [7.094, 10.375, 19.764], [4.953, 1.293, 16.761], [8.797, 2.307, 18.598], [1.777, 4.103, 19.819], [1.769, 0.008, 23.816], [7.222, 3.334, 17.666], [0.025, 5.221, 21.868], [1.628, 6.555, 20.254], [0.021, 9.216, 23.447], [1.77, 6.628, 22.352], [0.017, 10.47, 21.863], [1.646, 1.367, 20.143], [10.442, 3.604, 18.171], [3.518, 10.465, 21.861], [0.021, 3.964, 23.449], [7.022, 2.491, 22.057], [1.768, 2.814, 23.873], [3.658, 3.08, 18.548], [7.184, 5.259, 19.738], [2.899, 6.191, 15.14], [10.34, 6.298, 17.916], [8.772, 8.065, 23.874], [9.971, 1.236, 17.372], [5.27, 0.006, 23.818], [8.782, 0.069, 16.191], [0.022, 7.746, 22.057], [8.925, 4.641, 15.68], [7.433, 0.764, 17.937], [8.768, 0.007, 23.822], [5.52, 2.377, 18.385], [8.772, 1.378, 22.347], [3.521, 9.214, 23.446], [1.74, 2.421, 18.556], [1.77, 8.068, 23.876], [5.523, 1.095, 19.925], [5.248, 6.429, 20.196], [7.022, 10.464, 21.862], [3.52, 7.74, 22.06], [0.02, 10.387, 15.134], [8.7, 3.947, 19.859], [6.799, 8.563, 19.218], [6.865, 4.774, 16.133], [0.02, 2.498, 22.054], [0.183, 4.83, 16.611], [4.888, 4.348, 16.056], [7.022, 7.74, 22.058], [8.768, 5.256, 23.819], [3.989, 10.091, 17.103], [8.7, 1.095, 20.187], [5.28, 8.607, 16.621], [5.271, 2.814, 23.871], [3.517, 5.213, 21.866], [0.064, 5.301, 19.812], [5.571, 3.945, 19.77], [7.018, 5.214, 21.863], [3.52, 2.491, 22.058], [5.268, 5.255, 23.821], [3.519, 3.962, 23.449], [8.772, 2.815, 23.875], [1.768, 1.38, 22.343], [6.815, 6.331, 14.813], [5.271, 8.065, 23.872], [7.021, 3.962, 23.447], [1.77, 5.257, 23.828], [4.632, 8.095, 14.304], [8.724, 8.676, 16.599], [2.042, 4.084, 16.701], [3.419, 5.152, 16.543], [8.81, 6.454, 20.251], [0.64, 10.077, 12.596], [10.191, 7.815, 16.924], [7.28, 7.81, 12.669], [9.539, 4.418, 13.951], [3.914, 9.028, 18.779], [1.442, 6.708, 12.914], [6.811, 3.231, 14.519], [1.296, 10.207, 16.315], [4.401, 2.374, 14.524], [8.606, 5.508, 12.979], [2.236, 0.819, 17.362], [3.759, 6.009, 18.038], [1.563, 9.234, 19.902]]}, "structure_after_r2SCAN": {"cell_angstrom": [10.5, 10.5, 29.0], "elements": "Si O Si Si Si O O O O Si O O Si O O O O O Si O O Si O O Si Si O Si O Si O O O O Si O O Si O Si O O O Si Si O Si Si Si O Si O O O Si O O O O O O O O Si O O O O O Si O O O Hf Hf Hf Hf Hf Hf O Hf O Hf O O O O O Hf Hf O O O O Hf O O O Hf O O O O O Hf O O O O Hf Hf Hf Hf O O O O O O O O Hf O Hf O O O Hf O O O O Hf O O O O Hf O Hf O O Hf O Ba O O Al O Ba Al O Al O O O Al Ba O O O Ba", "tags": "111101100011101111100011001001100010010001111001001111000110010000110111121221211111212122211222211112121211212212112211112112211122112222221222111111111111111111", "positions_angstrom": [[7.44, 1.191, 10.877], [7.502, 2.09, 12.22], [7.532, 8.619, 11.237], [2.312, 7.346, 9.39], [8.864, 7.868, 6.283], [8.608, 1.154, 9.715], [1.578, 6.21, 10.279], [5.533, 2.681, 6.621], [7.373, 4.471, 5.981], [2.384, 2.802, 8.836], [0.528, 7.195, 15.504], [9.26, 3.723, 10.258], [4.734, 5.912, 11.534], [10.433, 10.126, 8.512], [4.62, 9.95, 10.309], [6.03, 1.569, 10.154], [8.941, 8.178, 10.459], [3.388, 1.778, 9.656], [8.001, 7.402, 9.309], [9.747, 3.645, 5.332], [7.304, 3.575, 8.425], [9.928, 2.061, 5.712], [6.634, 8.018, 9.987], [0.746, 4.922, 14.55], [4.35, 5.27, 8.741], [6.373, 3.944, 7.131], [2.42, 8.64, 10.353], [0.784, 9.171, 7.499], [3.167, 4.187, 8.621], [1.759, 5.608, 11.764], [0.157, 1.748, 11.65], [6.188, 0.344, 5.602], [8.029, 0.079, 7.447], [1.421, 7.861, 8.185], [0.139, 3.136, 10.94], [2.064, 2.247, 7.373], [4.922, 0.519, 7.954], [7.241, 6.341, 13.28], [10.311, 8.581, 6.362], [8.949, 4.845, 6.113], [3.718, 6.763, 8.82], [1.083, 9.22, 17.472], [0.75, 4.361, 11.9], [8.572, 4.432, 9.003], [4.725, 0.85, 9.521], [1.906, 10.106, 6.816], [2.13, 1.106, 6.24], [7.877, 2.312, 13.836], [5.07, 1.144, 6.454], [5.334, 5.141, 7.472], [3.721, 9.005, 11.25], [4.436, 7.526, 11.553], [3.32, 9.696, 12.609], [8.014, 5.835, 9.562], [7.746, 10.481, 5.842], [3.649, 1.097, 5.656], [9.071, 6.394, 5.608], [5.143, 5.179, 10.151], [5.931, 5.638, 12.562], [9.815, 1.931, 7.341], [0.899, 1.515, 5.241], [9.374, 2.891, 13.852], [9.45, 4.824, 7.67], [9.256, 0.728, 8.28], [8.181, 7.773, 7.768], [7.981, 8.925, 5.402], [3.331, 5.181, 12.017], [7.792, 0.918, 14.682], [8.751, 1.072, 5.124], [1.503, 6.38, 14.507], [7.406, 10.178, 11.502], [1.066, 3.105, 9.615], [2.967, 10.127, 15.524], [7.072, 9.584, 23.548], [5.382, 7.9, 18.467], [8.822, 7.0, 22.449], [5.32, 1.748, 22.446], [3.746, 5.231, 19.859], [5.32, 6.998, 22.45], [6.782, 6.25, 17.88], [7.158, 10.681, 19.87], [5.057, 1.583, 16.876], [8.865, 2.595, 18.68], [1.839, 4.471, 19.876], [1.819, 0.379, 23.917], [7.278, 3.547, 17.704], [0.075, 5.591, 21.97], [1.669, 6.931, 20.343], [0.072, 9.587, 23.548], [1.82, 6.998, 22.453], [0.068, 10.841, 21.964], [1.697, 1.731, 20.247], [10.497, 3.892, 18.262], [3.569, 10.836, 21.962], [0.072, 4.335, 23.55], [7.072, 2.861, 22.158], [1.819, 3.185, 23.974], [3.706, 3.434, 18.634], [7.255, 5.619, 19.861], [3.006, 6.341, 15.12], [10.444, 6.6, 17.964], [8.822, 8.436, 23.976], [10.084, 1.516, 17.479], [5.32, 0.377, 23.919], [8.868, 0.338, 16.316], [0.072, 8.117, 22.158], [8.968, 4.844, 15.771], [7.582, 0.978, 18.024], [8.819, 0.377, 23.923], [5.55, 2.717, 18.492], [8.822, 1.749, 22.448], [3.572, 9.584, 23.547], [1.796, 2.752, 18.654], [1.821, 8.438, 23.977], [5.595, 1.416, 19.992], [5.288, 6.781, 20.276], [7.073, 10.834, 21.963], [3.57, 8.111, 22.161], [0.125, 10.709, 15.242], [8.73, 4.287, 19.889], [6.875, 8.866, 19.298], [6.92, 5.013, 16.253], [0.071, 2.869, 22.156], [0.228, 5.087, 16.708], [4.957, 4.549, 16.189], [7.072, 8.111, 22.159], [8.818, 5.627, 23.92], [4.085, 10.396, 17.17], [8.736, 1.444, 20.293], [5.326, 8.875, 16.67], [5.321, 3.185, 23.973], [3.567, 5.584, 21.967], [0.144, 5.673, 19.911], [5.638, 4.295, 19.851], [7.069, 5.585, 21.965], [3.57, 2.862, 22.159], [5.319, 5.626, 23.922], [3.57, 4.333, 23.55], [8.823, 3.186, 23.976], [1.818, 1.75, 22.445], [6.802, 6.481, 14.82], [5.321, 8.436, 23.973], [7.071, 4.333, 23.548], [1.821, 5.628, 23.929], [4.716, 8.335, 14.362], [8.916, 8.942, 16.674], [2.094, 4.38, 16.771], [3.499, 5.408, 16.626], [8.877, 6.803, 20.341], [0.689, 10.19, 12.798], [10.398, 8.095, 16.953], [7.273, 7.879, 12.65], [9.55, 4.567, 14.066], [4.036, 9.359, 18.863], [1.481, 6.772, 12.913], [6.853, 3.394, 14.527], [1.42, 10.561, 16.399], [4.435, 2.607, 14.638], [8.646, 5.635, 13.046], [2.346, 1.125, 17.503], [3.832, 6.317, 18.09], [1.691, 9.614, 19.994]]}, "run_times": ["melt and quench of 2 cells with the learned potential PET-MAD, 64 runs (162 atoms): 2,515 to 5,271 s each on 4 vCPUs (AMD EPYC, Intel Xeon).", "r²SCAN relaxation, 128 runs (162 atoms): 84 to 915 s each on 16 vCPUs (AMD EPYC, Intel Xeon).", "HSE06 single point, 4 runs (162 atoms): 379 to 1,149 s each on 16 vCPUs (AMD EPYC, Intel Xeon)."]}